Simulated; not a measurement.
{"material": "Al0.75Sc0.25N with Y on 16.7% of the cation sites, as a (0001) film at -3% biaxial strain", "series": ["Wurtzites with 8 Y on cation sites, in a cell of 48 formula units, as a film at -3% strain: the host changes", "Al0.75Sc0.25N with 8 X on cation sites, in a cell of 48 formula units, as a film at -3% strain: the element X changes", "Al0.75Sc0.25N with n Y on cation sites, in a cell of 48 formula units, as a film at -3% strain: the number n changes", "Al0.75Sc0.25N with 8 Y on cation sites, in a cell of 48 formula units, as a film: the strain changes"], "method": "Plane-wave PAW DFT in our DFT code, with static nuclei, in a neutral periodic cell of 48 formula units, Al28Sc12Y8N48. Structures were searched with the learned potential PET-MAD, which also proposed the steps, and relaxed on r²SCAN+rVV10's forces at the k-point (¼, ¼, ¼). Values in r²SCAN, PBEsol and LDA are each relaxed again in that functional, on its own lattice, and HSE06's are single points on the r²SCAN+rVV10 structures. Energies, gaps and charges are taken on four k-points that include Γ, after a search for lower electronic states, which also tries spin in the main method, and in the others if the gap is narrow. A gap is between the last filled and the first empty level there, a defect's included. The smooth cutoff is centred at 570 eV, or 510 eV in HSE06. The film is a bulk cell with no surfaces, whose plane is held at this strain from the same composition's stress-free wurtzite phase (positive is tensile). Its height is free. The cations are in one fixed quasi-random arrangement. VASP 6.6.1 repeated the r²SCAN+rVV10 points at (¼, ¼, ¼) and 600 eV. Coordinations are Hoppe's effective ones, with their weighted bond lengths. The layered structure is the wurtzite's own cell, relaxed with each column's mean buckling held at zero, so it needn't be a minimum. Two cells' levels are lined up by the mean electrostatic potential at their N atoms. There is no vibrational, surface or interface energy.", "known_errors": ["The checks against measurements give mean differences, for r²SCAN+rVV10 unless another method is named. Our marks were set beforehand. A value's is in brackets, and changes between compositions or stresses have to be within 50% of their size, with 80% going the right way.", "The lattice constant a, against AlScN and GaScN films: 0.8% off on 13 values (mark 1%); the changes are 31% off; 9 of 9 go the right way. This met our marks.", "The ratio c/a, against AlScN, AlBN, GaScN and ZnMgO films: 0.9% off on 20 values (mark 1.5%); the changes are 33% off; 12 of 12 go the right way. This met our marks.", "The HSE06 gap, against AlScN, AlBN, AlYN and ZnMgO films: 12% off on 13 values (mark 10%); the changes are 39% off; 7 of 8 go the right way. This missed our marks.", "The dopant's share past which rock salt is lower than wurtzite, against where it first appears in films: 33% off on 4 values (mark 25%). This missed our marks. It's 49% against 35 to 40% in AlScN, 37% against 58% in ZnMgO, and 19% against 30% in AlCrN.", "Other dopants weren't checked, nor the effects of vacancies or strain.", "VASP's r²SCAN+rVV10 differs by 1% on 7 energies (of 339 meV per formula unit on average).", "In undoped crystals, on 33 energies (of 350 meV per formula unit on average), the differences from the RPA are 3% for r²SCAN+rVV10, 5% for r²SCAN, 9% for PBEsol, 6% for LDA and 4% for HSE06.", "A doped cell's stress-free phases are searched twice, the second time harder. So a lower form may remain.", "Another quasi-random arrangement of the dopants changed 36 energies between phases by 5% on average, and 27 meV per formula unit at most."], "doubts": ["Some of these results are doubtful; see the notes after them."], "energy_over_the_wurtzite_phase_meV_per_formula_unit": {"layered hexagonal (held flat)": {"r²SCAN+rVV10": 422.0, "r²SCAN": 433.3, "HSE06": 420.9, "r²SCAN+rVV10 in VASP": 423.0, "methods_agree_on_the_sign": "yes among these, but there is no value in PBEsol and LDA"}}, "lowest_of_these": {"r²SCAN+rVV10": "wurtzite", "r²SCAN": "wurtzite", "PBEsol": "wurtzite", "LDA": "wurtzite", "HSE06": "wurtzite", "r²SCAN+rVV10 in VASP": "wurtzite"}, "changes": {"from": "Al0.75Sc0.25N with Y on 16.7% of the cation sites, as a (0001) film at 0% biaxial strain", "the layered hexagonal (held flat) phase's energy over the wurtzite phase's, in meV per formula unit": {"r²SCAN+rVV10": 185.1, "r²SCAN": 186.9, "HSE06": 188.0, "methods_agree_on_the_sign": "yes among these, but there is no value in PBEsol and LDA"}, "the wurtzite phase's gap, in eV": {"r²SCAN+rVV10": 0.08, "r²SCAN": 0.07, "PBEsol": 0.13, "LDA": 0.14, "HSE06": 0.11, "methods_agree_on_the_sign": "yes"}, "the wurtzite phase's last filled and first empty levels, in eV": {"HSE06": [-0.02, 0.09]}}, "phases": {"wurtzite": {"search": "PET-MAD relaxed 17 starts, of which 17 kept this phase, and r²SCAN+rVV10 refined 1.", "r²SCAN+rVV10": {"a_A": 3.251, "c_A": 5.247, "c_over_a": 1.614, "mean_u": 0.3835, "least_and_most_buckling_of_a_column_A": [0.36, 0.77], "volume_per_cation_site_A3": 24.01, "by_element": {"Al": {"coordination": 4.0, "bond_A": 1.898, "bader_charge_e": 2.49}, "Y": {"coordination": 4.0, "bond_A": 2.195, "bader_charge_e": 1.95}, "Sc": {"coordination": 4.0, "bond_A": 2.074, "bader_charge_e": 1.87}, "N": {"coordination": 3.6, "bond_A": 1.951, "bader_charge_e": -2.24}}, "mean_stress_in_the_plane_GPa": -7.9}, "r²SCAN": {"a_A": 3.253, "c_A": 5.263}, "PBEsol": {"a_A": 3.257, "c_A": 5.231}, "LDA": {"a_A": 3.235, "c_A": 5.179}, "gap_eV": {"r²SCAN+rVV10": 3.42, "r²SCAN": 3.45, "PBEsol": 3.01, "LDA": 2.98, "HSE06": 4.28}}, "layered hexagonal (held flat)": {"r²SCAN+rVV10": {"a_A": 3.251, "c_A": 4.755, "c_over_a": 1.463, "mean_u": 0.5, "least_and_most_buckling_of_a_column_A": [0.0, 0.0], "volume_per_cation_site_A3": 21.76, "by_element": {"Al": {"coordination": 3.3, "bond_A": 1.827, "bader_charge_e": 2.5}, "Y": {"coordination": 4.3, "bond_A": 2.183, "bader_charge_e": 1.93}, "Sc": {"coordination": 4.0, "bond_A": 2.039, "bader_charge_e": 1.84}, "N": {"coordination": 3.1, "bond_A": 1.893, "bader_charge_e": -2.24}}, "mean_stress_in_the_plane_GPa": -32.9}, "r²SCAN": {"a_A": 3.253, "c_A": 4.853}, "gap_eV": {"r²SCAN+rVV10": 1.78, "r²SCAN": 1.97, "HSE06": 2.44}, "last_filled_and_first_empty_levels'_shifts_from_the_wurtzite_phase_eV": {"HSE06": [1.02, -0.82]}}}, "r²SCAN+rVV10_structure_of_the_wurtzite_phase": {"cell_A": [[9.753, 0.0, 0.0], [0.0, 11.262, 0.0], [0.0, 0.0, 10.495]], "fractional_positions": {"Al": "0.0027 0.0017 0.0021; 0.1622 0.2454 0.0147; 0.9960 0.1592 0.2456; 0.1672 0.4122 0.2387; 0.9942 0.0026 0.4969; 0.9969 0.1525 0.7523; 0.0022 0.4902 0.0098; 0.1616 0.9259 0.2547; 0.0068 0.5095 0.5036; 0.1589 0.7583 0.5104; 0.9984 0.6741 0.7556; 0.1593 0.9205 0.7467; 0.3407 0.1669 0.2552; 0.5012 0.4077 0.2612; 0.5125 0.2506 0.4920; 0.3357 0.4967 0.0168; 0.4948 0.7531 0.0081; 0.5035 0.9248 0.2509; 0.4939 0.7530 0.4958; 0.4919 0.9172 0.7554; 0.8455 0.2424 0.9995; 0.6683 0.1682 0.2440; 0.8339 0.2438 0.4969; 0.6730 0.1580 0.7561; 0.8368 0.7571 0.0099; 0.8329 0.9313 0.2454; 0.6617 0.4966 0.4981; 0.8449 0.9196 0.7643", "Y": "0.1639 0.2515 0.4845; 0.1695 0.4185 0.7704; 0.0080 0.6696 0.2442; 0.6673 0.0161 0.5120; 0.8419 0.4030 0.7260; 0.6730 0.4893 0.0018; 0.8256 0.7534 0.4997; 0.6624 0.6792 0.7637", "Sc": "0.1653 0.7520 0.9838; 0.3226 0.9950 0.0103; 0.4954 0.2488 0.0014; 0.3338 0.9897 0.4863; 0.3310 0.1583 0.7473; 0.4978 0.4070 0.7324; 0.3338 0.6796 0.2476; 0.3327 0.5103 0.4794; 0.3344 0.6725 0.7399; 0.6681 0.9965 0.9845; 0.8370 0.3996 0.2655; 0.6587 0.6708 0.2382", "N": "0.0036 0.0024 0.1848; 0.1674 0.2421 0.2039; 0.9796 0.1576 0.4255; 0.1523 0.4342 0.4197; 0.9983 0.9974 0.6852; 0.1491 0.2379 0.6958; 0.0035 0.1617 0.9413; 0.1716 0.4130 0.9831; 0.0017 0.4833 0.1863; 0.1779 0.7776 0.1758; 0.0145 0.6661 0.4519; 0.1457 0.9147 0.4373; 0.0095 0.5248 0.6821; 0.1543 0.7603 0.6987; 0.9848 0.6536 0.9480; 0.1525 0.9255 0.9261; 0.3320 0.0044 0.2153; 0.5001 0.2491 0.1990; 0.3597 0.1656 0.4358; 0.5079 0.4090 0.4432; 0.3289 0.9870 0.6909; 0.5189 0.2282 0.6752; 0.3182 0.1673 0.9478; 0.4767 0.4161 0.9311; 0.3402 0.4915 0.2026; 0.4951 0.7717 0.1837; 0.3229 0.6920 0.4496; 0.5082 0.9045 0.4276; 0.3369 0.5035 0.6724; 0.4941 0.7716 0.6734; 0.3465 0.6554 0.9492; 0.4867 0.9038 0.9342; 0.6630 0.0071 0.1928; 0.8359 0.2324 0.1795; 0.6741 0.1927 0.4205; 0.8405 0.4166 0.4725; 0.6677 0.9910 0.7344; 0.8326 0.2099 0.6741; 0.6796 0.1782 0.9338; 0.8634 0.3988 0.9402; 0.6619 0.4856 0.2097; 0.8280 0.7722 0.1915; 0.6377 0.6532 0.4400; 0.8422 0.9317 0.4244; 0.6602 0.5023 0.6808; 0.8497 0.7650 0.7088; 0.6672 0.6837 0.9787; 0.8522 0.9132 0.9453"}}, "notes_on_the_results": {"doubts": ["In PBEsol, the layered phase distorted past our own limit of 0.40 Å rms. It ended 0.42 Å rms from that lattice's sites.", "In LDA, the layered phase distorted past our own limit of 0.40 Å rms. It ended 0.44 Å rms from that lattice's sites."]}, "run_times": ["one phase's search with PET-MAD, and its r²SCAN+rVV10 relaxations in our DFT code, 2 runs (96 atoms): 200 to 244 s each on 8 vCPUs (AMD EPYC).", "one phase's r²SCAN+rVV10 relaxations in our DFT code as a clamped film, with starts and steps from PET-MAD (96 atoms): 300 s on 8 vCPUs (Intel Xeon).", "one route's r²SCAN+rVV10 relaxations and elastic bands in our DFT code, with starts and steps from PET-MAD (96 atoms): 1,190 s on 8 vCPUs (AMD EPYC).", "r²SCAN+rVV10 single points in our DFT code, with a search for lower electronic states and Bader charges (96 atoms): 877 s on 8 vCPUs (Intel Xeon).", "the phases, bands and saddle relaxed again in r²SCAN, in our DFT code, with steps from PET-MAD (96 atoms): 861 s on 8 vCPUs (AMD EPYC).", "r²SCAN single points in our DFT code, with a search for lower electronic states (96 atoms): 430 s on 8 vCPUs (Intel Xeon).", "the phases, bands and saddle relaxed again in PBEsol, in our DFT code, with steps from PET-MAD (96 atoms): 535 s on 8 vCPUs (Intel Xeon).", "PBEsol single points in our DFT code, with a search for lower electronic states (96 atoms): 81 s on 8 vCPUs (Intel Xeon).", "the phases, bands and saddle relaxed again in LDA, in our DFT code, with steps from PET-MAD (96 atoms): 2,220 s on 8 vCPUs (Intel Xeon).", "LDA single points in our DFT code, with a search for lower electronic states (96 atoms): 129 s on 8 vCPUs (Intel Xeon).", "HSE06 single points in our DFT code, with a search for lower electronic states (96 atoms): 714 s on 16 vCPUs (AMD EPYC)."]}